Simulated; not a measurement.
{"formula": "Fe2ScF9", "space_group": "P-3m1", "property": "band gap and magnetic moments under pressure", "method": {"name": "r²SCAN+U (U = 2.5 eV on Fe), from cells of slightly less and more volume with the shape and atoms relaxed, at 0 K", "program": "dft", "known_error": "In our tests of r²SCAN on nine mostly stiff crystals without moments, the gap's dE/d ln V was on average 1.0 eV from the measured one and its dE/dP 7 meV per GPa, though a soft crystal's error per GPa can be many times that, and those tests say nothing of a magnet's slopes."}, "notes": ["The remaining notes are on the crystal's structure and ground state.", "In our tests on five chlorides and bromides, the gap in r²SCAN with a U was up to 1.5 eV too narrow. We have tested no fluoride, whose gap may be several eV too narrow.", "r²SCAN+U can choose the wrong magnetic order, or give one to a crystal that really has none."], "caution": "Some of these results are doubtful; see the notes after them.", "structure": {"cell": {"a": 5.535, "c": 6.786}, "sites": [["Fe", "2d", "1/3", "2/3", 0.3394], ["Sc", "1a", 0, 0, 0], ["F", "3f", 0.5, 0, 0.5], ["F", "6i", 0.1702, 0.8298, 0.1729]], "relaxed_in": "r²SCAN+U (U = 2.5 eV on Fe)", "starting_structure": "a calculated one, made by putting other elements into a structure from the Materials Project or the Crystallography Open Database and relaxing it with the learned potential PET-OMat"}, "values": {"gap_slope_with_pressure_meV_per_GPa": null, "gap_slope_with_log_volume_eV": null, "least_direct_gap_slope_with_log_volume_eV": null, "log_moment_slope_with_log_volume": 0.04, "hydrostatic_bulk_modulus_GPa": 109}, "ground_state": {"method": "r²SCAN+U", "program": "dft", "energy_above_hull_meV_per_atom": 12, "band_gap_eV": 4.38, "magnetic_order": "antiferromagnetic"}, "notes_on_the_results": {"notes": ["With 2% less and more volume (steps of 0.02 in ln V), and the shape and atoms relaxed, in the same magnetic order, the pressure changes by +2.27 and −2.08 GPa, which is a bulk modulus of 109 GPa. Each 1% of volume changes a by 0.34% and c by 0.33%.", "The r²SCAN+U gap changes by +20 meV when squeezed and by −31 meV when stretched. Those make no single slope. The squeezed side alone gives a dE/d ln V of −1.00 eV and the stretched side −1.53, and neither counts as a result.", "The least direct gap changes by +20 meV when squeezed and by −31 meV when stretched. Those make no single slope. The squeezed side alone gives a dE/d ln V of −1.01 eV and the stretched side −1.54, and neither counts as a result.", "The integral of the spin density's size, which is 0.80 μB per atom, changes by −0.09% when squeezed and by +0.08% when stretched, so d ln m/d ln V is 0.04."]}, "run_times": {"this_property": ["r²SCAN+U relaxation in a fixed cell, 5 runs (12 atoms, 288 k-points, spin-polarised): from 14 s (2 steps) to 21 s (3 steps) on 16 vCPUs (AMD EPYC), summing to 91 s.", "r²SCAN+U single point with band energies, 3 runs (12 atoms, 288 k-points, bands at 44 k-points, spin-polarised): 13 to 16 s each on 16 vCPUs (AMD EPYC), summing to 43 s.", "Together these used 36 vCPU-minutes."]}}